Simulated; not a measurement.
{"formula": "ScNi3Al2", "space_group": "P6/mmm", "property": "orbital make-up of the electronic states", "method": {"name": "r²SCAN, with Löwdin's projections of the states", "program": "our DFT code", "known_error": "In our tests on 61 crystals, our DFT code and VASP agreed within 0.05 eV on a centre and 1 point on a share nine times in ten, but another choice of orbitals often changes a share by 10 to 60% of itself, and typically moves a centre by 0.1 eV, or by 0.3 for an early metal's d and 0.7 for a metal's p."}, "notes": ["Our DFT code projects the states on free atoms' orbitals, made orthogonal by Löwdin's method, and our own script averages over energy, so counts and shares are approximate.", "A shell's centre is the mean energy of the middle 80% of its filled states, over all its element's atoms, and its marks are the means around their 10% and 90% points. Its count includes its share of the bonds, so a formally empty shell has one too.", "Energies are from the Fermi level, and states are counted down to −12 eV, or −17 for Sc 3d and Al 3p. A shell may have gaps between its marks, so its centre is a mean and needn't be a level. Weight in a distant band can pull a mark far out, and the centre too.", "Densities of states are of both spins, and are converged to about 5%, except beside narrow peaks and in dips. Those at the Fermi level are averaged over about 0.1 eV, so beside a steep edge they take in its tail.", "The rest of the states lies in shells that aren't named, such as most elements' outer s, or in no orbital, as between the atoms. Most metals' empty p shells aren't projected on, so their neighbours' counts and shares take in part of that weight.", "The d shell of Sc is wide enough to take in part of the neighbours' states, so its weight in the filled states and at the Fermi level can be too high."], "structure": {"cell": {"a": 5.03, "c": 3.781}, "sites": [["Sc", "1a", 0, 0, 0], ["Ni", "3g", 0.5, 0, 0.5], ["Al", "2c", "1/3", "2/3", 0]], "relaxed_in": "r²SCAN", "starting_structure": "a calculated one from the Alexandria database"}, "values": {"filled_shells": {"Sc 3d": {"electrons_per_atom": 1.8, "centre_eV": -2.08, "lower_mark_eV": -5.4, "upper_mark_eV": -0.3}, "Ni 3d": {"electrons_per_atom": 8.9, "centre_eV": -2.2, "lower_mark_eV": -3.7, "upper_mark_eV": -1.1}, "Al 3p": {"electrons_per_atom": 2.5, "centre_eV": -3.66, "lower_mark_eV": -6.9, "upper_mark_eV": -0.8}}, "states_at_the_fermi_level_per_eV_per_atom": 0.45, "mean_states_per_eV_per_atom_in_ranges_from_the_fermi_level": {"−1.5 to 0 eV": 1.0, "−0.3 to 0 eV": 0.45, "0 to 0.3 eV": 0.55, "0 to 1.5 eV": 0.62}, "shares_at_the_fermi_level_percent": {"Ni 3d": 43, "Al 3p": 23, "Sc 3d": 20, "the rest": 14}, "states_at_the_fermi_level_per_eV_per_atom_of_its_element": {"Sc 3d": 0.55, "Ni 3d": 0.38, "Al 3p": 0.3}}, "ground_state": {"method": "r²SCAN", "program": "our DFT code", "energy_above_hull_meV_per_atom": 76, "magnetic_order": "none"}, "notes_on_the_results": {"notes": ["Within 1.5 eV of the Fermi level the density of states, per eV and atom and averaged over about 0.1 eV, is highest (2.39) at −1.45 eV. Within 1.5 eV of the Fermi level it is lowest (0.36) at +1.30 eV."]}, "run_times": {"this_property": ["Our DFT code, r²SCAN single point with density of states (6 atoms, 576 k-points, 3,825-point k-mesh for the density of states): 22 s on 4 vCPUs (AMD EPYC)."]}}